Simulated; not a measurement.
{"formula": "Ag2O", "space_group": "Pn-3m", "property": "infrared spectrum", "method": {"name": "r²SCAN, from the harmonic vibrations at Γ and the Born charges", "program": "dft", "known_error": "In our tests of r²SCAN on 200 measured infrared and Raman lines of 41 crystals, half of the frequencies were within 1.6% and nine in ten within 7%, soft ones worst, but no intensity was compared with a measurement."}, "notes": ["The lines are at their harmonic, transverse frequencies. Stability away from Γ wasn't calculated. Intensities are areas, averaged over directions and for a mole of the formula as it's written. A relative one has the largest as 100, and is null where symmetry forbids the line. Only the main shares of the kinetic energy are given. A line with no motion named may still stretch bonds.", "The remaining notes are on the crystal's structure and ground state.", "r²SCAN puts Cu's and Ag's filled d levels too high, so such a compound's gap is typically 0.8 to 1.5 eV too narrow, and can close."], "caution": "Some of these results are doubtful; see the notes after them.", "values": {"infrared_active_lines": 2, "strongest_line_cm-1": null}, "structure": {"origin_choice": 2, "cell": {"a": 4.757}, "sites": [["Ag", "4b", 0, 0, 0], ["O", "2a", 0.25, 0.25, 0.25]], "relaxed_in": "r²SCAN", "starting_structure": "a measured one from the Crystallography Open Database"}, "measured": ["The measured highest infrared-active phonon that isn't an LO mode is 540 cm⁻¹, at 300 K, by infrared absorption, on a powder in polyethylene (Lan et al., arXiv:1402.3603, 2014).", "A measured frequency includes anharmonicity, which a harmonic one leaves out, and a mode that the measurement doesn't see can lie higher."], "ground_state": {"method": "r²SCAN", "program": "dft", "energy_above_hull_meV_per_atom": 0, "magnetic_order": "none"}, "notes_on_the_results": {"notes": ["In r²SCAN the least direct gap is only 0.24 eV, which is too small for us to rely on the response to a field. So the spectrum's numbers are only as calculated, and none but the number of lines counts as a value.", "By symmetry, the optical modes are T2g, seen in Raman spectra alone; 2T1u, seen in infrared spectra alone; and A2u + Eu + T2u, seen in neither.", "The Born charges, as means over directions and each element's atoms, are 0.82 for Ag and −1.63 for O. A flat surface's strongest phonon polariton, at which the permittivity is −1, lies at 570 cm⁻¹.", "The highest longitudinal wave lies at 574 cm⁻¹."]}, "run_times": {"this_property": ["r²SCAN DFPT Γ-point phonons, permittivity and Born charges with their ground state (6 atoms, 500 k-points, 600-point k-mesh for the field's response in a reduced basis): 83 s on 16 vCPUs (AMD EPYC)."]}}